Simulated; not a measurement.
{"formula": "Hf3Ti2In4", "space_group": "C2/m", "property": "Bader charges", "method": {"name": "r²SCAN, with Bader's analysis of the density", "program": "our DFT code", "known_error": "In our tests on over 100 crystals, our DFT code's and VASP's mean charges of an element differed by 0.01 e in the median, and by about 0.3 e at most, in perchlorates, where our DFT code's match a calculation with all the electrons."}, "notes": ["Sites are numbered by element in the order of the structure's list, and are given only where an element's atoms differ by 0.05 e or more.", "A Bader charge is not an oxidation state: in a salt it's usually smaller, and in an alloy it also counts how the atoms share the space.", "Our own script averages the atoms' charges, and gives any maximum of the density on a bond between two like atoms of a non-metal or metalloid to those atoms.", "Electrons between the atoms, as in an electride, count as an atom's unless the density has a maximum there.", "The values leave out spin–orbit coupling.", "The remaining notes are on the crystal's structure and ground state.", "r²SCAN can give a metal moments that are too large, or that the real one lacks, and can choose the wrong order."], "structure": {"cell": {"a": 9.846, "b": 4.075, "c": 9.755, "beta": 108.2}, "sites": [["Hf", "2a", 0, 0, 0], ["Hf", "4i", 0.3313, 0, 0.4364], ["Ti", "4i", 0.336, 0, 0.7819], ["In", "4i", 0.0045, 0, 0.3275], ["In", "4i", 0.3328, 0, 0.11]], "relaxed_in": "r²SCAN", "starting_structure": "a calculated one from the Alexandria database"}, "values": {"mean_charges_e": {"Hf": 0.67, "Ti": 0.79, "In": -0.89}, "charges_of_unlike_sites_e": {"Hf1": 0.8, "Hf2": 0.6, "In1": -0.94, "In2": -0.85}, "mean_basin_volumes_Å3": {"Hf": 19.4, "Ti": 14.4, "In": 24.7}}, "ground_state": {"method": "r²SCAN", "program": "our DFT code", "energy_above_hull_meV_per_atom": 37, "magnetic_order": "antiferromagnetic"}, "run_times": {"this_property": ["Our DFT code, r²SCAN single point with Bader charges (18 atoms, 288 k-points, spin-polarised): 9.7 min on 16 vCPUs (Intel Xeon)."]}}